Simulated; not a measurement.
{"formula": "YScO2Se", "space_group": "P2_1/m", "property": "point defect", "of": {"defect": "Mg on Sc's site"}, "method": {"name": "r²SCAN supercell at one k-point, searched from several starting structures in PBEsol, relaxed in VASP, given its energies by single points in our DFT code, corrected for its size, and set against HSE06's band edges", "program": "VASP 6.6.1 for the supercells' structures, with our DFT code for their energies, our DFT code for the band edges and the permittivity, and pydefect 0.10.1 for the correction", "known_error": "Twenty-four acceptors' levels were 0.26 eV from measured ones on average, and mostly too deep, and localised holes were up to 0.8 eV too deep; formation energies were 0.5 eV off for Schottky and Frenkel pairs, nearly all in halides, and a like calculation of neutral oxygen vacancies was 0.8 eV off. All those tests but the oxygen vacancies' had VASP's energies for the supercells, and not our DFT code's. The cells weren't relaxed again in our DFT code, which would usually change the energies only slightly."}, "notes": ["Charges from +1 to −1 were calculated, in a supercell of 60 atoms whose images lie 10.1 Å apart. There, at one mean-value k-point, away from Γ, VASP relaxed nine defect structures with PBEsol, and then, with r²SCAN, the best at each charge that the defect held. A relaxation stops, often at its first step in the second functional, once it is predicted to gain under 4 meV more in the first or 8 meV in the second, and that gain is counted. One that runs out of steps may have up to 50 meV left. The size correction (after Kumagai and Oba) uses a static permittivity of 11 to 21 by axis.", "The remaining notes are on the crystal's structure and ground state.", "The gap in r²SCAN is typically 20 to 30% too narrow, by our tests."], "caution": "Some of these results are doubtful; see the notes after them.", "structure": {"cell": {"a": 6.378, "b": 3.935, "c": 7.322, "beta": 110.66}, "sites": [["Y", "2e", 0.1879, 0.25, 0.4343], ["Sc", "2e", 0.1562, 0.25, 0.9269], ["O", "2e", 0.9691, 0.25, 0.1038], ["O", "2e", 0.9861, 0.25, 0.6333], ["Se", "2e", 0.5328, 0.25, 0.2551]], "relaxed_in": "r²SCAN", "starting_structure": "a calculated one from the Alexandria database"}, "values": {"host_band_gap_eV": 3.25, "stable_charges": [0, -1], "further_charges_may_be_stable": true, "transition_levels": [{"charges": "0/-1", "above_valence_band_eV": 0.39, "below_conduction_band_eV": 2.86, "kind": "hole localised at the defect"}], "formation_energy_with_fermi_level_at_valence_band_top_eV": {"0": 1.4, "-1": 1.79}, "formation_energy_with_fermi_level_in_mid_gap_eV": 0.16, "growth_for_these_energies": {"favours_the_defect": "most", "chemical_potentials_from_elements_at_0_K_eV": {"Mg": -2.93, "Sc": -5.02}, "in_equilibrium_with": ["solid Sc₂O₃ from the Materials Project", "solid Y₂Se₃ from the Materials Project", "solid Y₂O₂Se from the Materials Project", "solid MgSe₂ from the Materials Project", "solid Y₄MgO₄Se₃ from our own calculations"]}, "unpaired_electrons": {"0": 1, "-1": 0}}, "ground_state": {"method": "r²SCAN", "program": "our DFT code", "energy_above_hull_meV_per_atom": 5, "magnetic_order": "none"}, "notes_on_the_results": {"notes": ["Aligned by the mean electrostatic potential, HSE06's valence-band top lies 0.29 eV below r²SCAN's, and its conduction-band bottom 0.25 eV above r²SCAN's, whose gap is 2.70 eV with the supercell's settings. Unless it is said below, a deep level stays put while those edges move, so its depth changes by that edge's shift.", "The formation energies and levels are from single points in our DFT code with r²SCAN, at the same k-point, on the structures that VASP relaxed: the perfect cell's and the defect's at charges of +1 and −1, and also as the trapped hole distorts it. The elements' energies are our DFT code's too, as the chemical potentials are. The structures, the spins, the orbitals that decide which states count and the relaxation that follows a capture are VASP's. So are r²SCAN's own gap and band edges above.", "At the level (0/−1) the hole is localised on a pair of Se that were 3.94 Å apart. Its energy is taken from the orbital that it empties, in the distorted cell with that orbital filled, since r²SCAN would spread it out, and moves with the valence-band top from r²SCAN to HSE06. In our tests holes that spread this far over their neighbours came out 0.2 to 0.3 eV too deep in a cell of the usual size. It isn't known whether the defect can turn positive, since no starting structure put a second hole into the first one's distortion.", "At a charge of −1, it has 4 O at 2.02 to 2.10 Å and 1 Se at 2.72 Å, where Sc had 4 O at 2.04 to 2.11 Å and 1 Se at 2.73 Å. At a charge of 0 the defect has the localised hole. It is shared by two Se, which close from 3.94 to 3.65 Å and hold 38% and 19% of its orbital.", "These energies put the crystal 5 meV per atom above its competing phases of other formulas, which is within the functional's error, so it is taken as level with them, which narrows the chemical potentials' range or fixes them.", "The following capture's numbers are only for information, and aren't settled, since the carrier is loosely trapped, and in GaN such a one's emission came out 0.8 eV too low. At a charge of 0 the defect can capture an electron from the conduction-band bottom, which frees 2.86 eV. The atoms then move, by 3.1 amu^½ Å in mass-weighted distance, and give 0.46 eV to phonons, so the emission peaks at 2.40 eV. Of that relaxation, 0.22 eV is the correction for the cell's size, mostly for the ions' polarisation beyond it. The motion and its forces are only those within the cell. By the forces that set off that motion, the phonons' mean energy is 29 meV, and so the Huang–Rhys factor is 16. That makes the band 0.27 eV wide at half its height in the cold, and 0.38 eV at 300 K. The two states' parabolas cross 3.1 eV up, which is the classical barrier to capture without light. Any error in HSE06's gap passes into these energies.", "With the Fermi level at the valence-band top, the formation energy is 4.21 eV at a charge of +1. By these runs that charge is never stable, and in a larger cell the defect may not keep it.", "O₂ is taken as no richer than at 1000 K and 1 bar, and all else is at 0 K. With the Fermi level less than 1.46 eV below the conduction-band bottom its energy is below zero, so it would form until it had pushed the Fermi level back.", "Only the nearest neighbours are listed, so longer bonds may be left out. HSE06 often makes so wide a gap too narrow, by a few tenths of an eV or, in the widest, by over 2 eV, so levels may lie further from one edge or both than is given, and one just inside the true gap may be missed. The edges' error also passes into the formation energies of charged states, and of those with a shallow or localised carrier."]}, "run_times": {"this_property": ["Our DFT code, r²SCAN single point (10 atoms, 54 k-points): 9 s on 4 vCPUs (AMD EPYC).", "Our DFT code, HSE06 single point with band energies (10 atoms, 54 k-points, bands at 3 k-points): 46 s on 16 vCPUs (AMD EPYC).", "Our DFT code, r²SCAN single point with band energies (10 atoms, 120 k-points, bands at 4 k-points): 12 s on 4 vCPUs (AMD EPYC).", "Our DFT code, r²SCAN DFPT Γ-point phonons, permittivity and Born charges with their ground state (10 atoms, 54 k-points, further k-points of its own for the field's response): 26 s on 16 vCPUs (AMD EPYC).", "pydefect, finite-size charge corrections, 15 runs: 1 to 5 s each on 4 vCPUs, summing to 37 s.", "Our DFT code, r²SCAN single point, 4 runs (60 atoms, 1 k-point): from 19 s to 21 s (both of those: charged cell) on 4 vCPUs (Intel Xeon), summing to 80 s.", "Our DFT code, r²SCAN single point with band energies (10 atoms, 120 k-points, bands at 16 k-points): 10 s on 4 vCPUs (Intel Xeon).", "Its runs, timed or not, include those on the perfect crystal, and any on an element, but not those behind its hull of competing phases."]}}